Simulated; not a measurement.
{"subject": "A step of wet etching: the Si–N bond of Si(NH₂)(OH)₂–N(SiH₃)₂, attacked in water by F⁻, with 3 further water molecules", "context": "The cluster is a free molecule that stands for one site of silicon nitride, with no lattice to hold it. The etchant is met in ammonium fluoride and buffered HF. Clusters and etchants are crossed systematically, so this needn't be a workable etch, and one step's rate isn't a film's etch rate.", "cluster_smiles": "N[Si:1](O)(O)[N:2]([SiH3])[SiH3]", "etchant_smiles": "[F-:3]", "numbered_atoms": "1 is the centre, 2 leaves it, and 3 or an atom like it attacks. Protons on N, O, S and halogens are free to move, so the names are of the starting forms.", "total_charge": -1, "method": {"search": "A learned potential (OrbMol-v2), with a correction for the solvent that we fitted to DFT, searched at random for the complexes, intermediates and saddles, with protons passing directly or by way of the other molecules. It kept only paths on which the named etchant breaks the named bond, though a water may bind the centre too, and which leave the cluster's other bonds whole. So an attack by another of the molecules, on another bond or on a capping group may be faster. Most of that search ran on a quicker network that we taught to copy the potential, which then refined the lowest. All structures are closed shells, so no path by way of radicals, or of the solid's own electrons and holes, was searched.", "structures_and_vibrations": "B3LYP-D4 in PySCF, in a C-PCM continuum of water with SMD's radii (but at least 2 Å for metals), then converged the lowest candidates, followed each saddle downhill to both its ends by relaxations in short steps, and gave the vibrations, by differences of its forces. Its basis is def2-SVP on H to F, and def2-TZVP on heavier atoms without the main groups' f functions, with diffuse functions on N, chalcogens and halogens. Every structure, vibration and energy here is from DFT or beyond. ", "energies": "Final energies are single points by PySCF, in the def2-TZVPD basis with density fitting, in SMD's continuum of water at 25 °C, with SMD18's radii for Br and I and at least 2 Å for each metal. Elements past Kr have def2's scalar-relativistic core potentials, and there is no other relativity, no spin–orbit coupling and no counterpoise correction. The second continuum is C-PCM, with 1.2 times the van der Waals radii (1.32 Å for H, and at least 2.4 Å for metals) and no surface tensions. The values in a vacuum are on the same structures. There most ions with two or more negative charges don't bind their last electrons, which only the basis holds in. CCSD(T) is a composite estimate of its basis limit in a vacuum, with ωB97M-V's solvation energy added: Hartree–Fock in quadruple zeta, MP2's correlation extrapolated from triple and quadruple zeta (both by PySCF), and Psi4's DLPNO-CCSD(T) less its local MP2 in triple zeta, with its normal cut-offs, but for a tight one on pairs and looser ones on triples. The bases are jun-cc-pV(n+d)Z for H, B to F and Al to Cl, cc-pwCVnZ for the d block, and aug-cc-pwCVnZ less its highest diffuse shell for the heavier p block, with core potentials from Cu on. The d block's outer cores and the heavier p block's d shells are correlated, and other cores are frozen. On 14 small reactions of ours, the local approximation was 0.014 eV (0.6% of their mean size) from canonical CCSD(T) on average, and at most 0.04 eV (3%), and bound every complex a little too weakly.", "charges_and_bond_orders": "Charges, Wiberg's bond orders (both in intrinsic atomic orbitals) and frontier levels are ωB97M-V's in SMD. Atoms are numbered by their lines in that point's own structure, and angles are in degrees.", "free_energies": "A free energy adds to each method's energy the zero-point and thermal terms of a rigid rotor and harmonic oscillator, with Grimme's free-rotor entropy for soft modes, at 1 mol/L. Each state is the lowest arrangement that was found for it, with no symmetry number or entropy of conformers, so values are for one bond. Changes of conformer and of hydrogen bonds, the moves of protons away from an intermediate's centre or within the reactants' and products' complexes, and a metal's uptake of water are all taken to be fast.", "barriers_and_rates": "The barrier is the largest rise in free energy along the path, from the separate reactants, their complex, or any intermediate that is reached before that rise's top. B3LYP-D4, with estimated thermal terms, judges which minima off the path are so reached. But where such a minimum seemed deep enough to raise the barrier, and its way in lay within about 30 kJ/mol of that top, ωB97M-V at 25 °C settles it for all methods. Every method's barrier is along the path that is lowest by ωB97M-V, which needn't be its own lowest. Rates are Eyring's, with no tunnelling or recrossing. The continuum is that of pure water at 25 °C at every temperature, which is a rough stand-in for a hot or concentrated bath, and its own entropy is counted in the energy. Bringing molecules together costs a gas's entropy here, so a barrier from the separate reactants probably grows too fast with temperature, by roughly 15 kJ/mol in 100 K, and these rates give no reliable activation energy."}, "known_errors": "These calculations missed their check against measurements, in every method. On 31 measured rates of molecules in water, ωB97M-V's barriers are 13 kJ/mol (17%) off on average, which is over a hundredfold in rate. It orders 49 of 53 clearly different pairs of molecules' rates rightly, but its differences are about as far off as the measured ones are large. Against 19 etch rates of Si, Ge and their compounds, each taken as one site's barrier, it's 27 kJ/mol (30%) off, and orders only 16 of 21 clear pairs rightly, so it doesn't predict selectivities. Its 22 activation energies are 30 kJ/mol (51%) too low on average. No molecule tested an oxidation, fluoride's attack on Si, or any bond of Si or Ge but Si–O, and nothing tested HfO₂, ZrO₂, a low-k film or any III–V compound but AlN. For Si–N bonds, ωB97M-V's barriers are 38 kJ/mol (40%) too low on average against six etch rates of silicon nitride, and they wrongly make it faster than silica in dilute HF. In our own tests, three new searches in place of the one, with an earlier and less thorough way of following them up, moved 102 barriers by 4 kJ/mol (6%) on average, 13 of them by over 10, and by at most 26. Converging and vibrating the structures again in a triple-zeta basis on every atom moved 21 smaller cases' barriers by 1.2 kJ/mol (1.4%) on average, and by at most 4. The forces leave out the grid's response. Adding it, on a finer grid, moved 34 structures' free energies by 0.3 kJ/mol on average (0.4% of a typical barrier), and by at most 3.", "separate_reactants": {"about": "The zero of every level is the cluster alone at 1 mol/L, and the etchant together with its waters at 1 mol/L, each in the continuum.", "cluster": {"centre": "Si2", "centre's_charge": 1.84, "centre's_neighbours": [{"atoms": "Si2–N5", "group": "N(Si)(Si), which leaves", "length_ang": 1.724, "bond_order": 0.73, "charge": -1.34, "hydrogen_bonds_accepted": 0}, {"atoms": "Si2–N1", "group": "NH₂", "length_ang": 1.697, "bond_order": 0.83, "charge": -1.05, "hydrogen_bonds_accepted": 0, "angle_from_the_leaving_atom": 110}, {"atoms": "Si2–O3", "group": "OH", "length_ang": 1.65, "bond_order": 0.74, "charge": -0.91, "hydrogen_bonds_accepted": 0, "angle_from_the_leaving_atom": 115}, {"atoms": "Si2–O4", "group": "OH", "length_ang": 1.653, "bond_order": 0.73, "charge": -0.9, "hydrogen_bonds_accepted": 0, "angle_from_the_leaving_atom": 102}], "highest_filled_eV": -9.826, "lowest_empty_eV": 0.737}, "etchant_with_its_waters": {"molecules": "F⁻ + 3 H₂O", "highest_filled_eV": -11.043, "imaginary_modes_counted_as_real_per_cm": ["44i"]}}, "mechanism": "associative: the centre takes a new group, and the bond breaks afterwards", "lowest_path_found": [{"point": "the reactants' complex", "molecules": "Si₃H₁₀N₂O₂ + F⁻ + 3 H₂O", "free_energy_at_25_C_kJ_per_mol": {"ωB97M-V": 19.5, "PBE0-D3(BJ)": 12.2, "r²SCAN-D4": 6.4, "LC-ωPBE-D3(BJ)": 24.1, "ωB97M-V in C-PCM": 12.9}, "energy_without_thermal_terms_by_ωB97M-V_kJ_per_mol": -64.3, "centre": "Si2", "centre's_charge": 1.83, "centre's_neighbours": [{"atoms": "Si2–N5", "group": "N(Si)(Si), which leaves", "length_ang": 1.731, "bond_order": 0.72, "charge": -1.34, "hydrogen_bonds_accepted": 0}, {"atoms": "Si2–N1", "group": "NH₂", "length_ang": 1.73, "bond_order": 0.75, "charge": -1.03, "hydrogen_bonds_accepted": 1, "angle_from_the_leaving_atom": 116}, {"atoms": "Si2–O3", "group": "OH", "length_ang": 1.641, "bond_order": 0.76, "charge": -0.94, "hydrogen_bonds_accepted": 0, "angle_from_the_leaving_atom": 107}, {"atoms": "Si2–O4", "group": "OH", "length_ang": 1.63, "bond_order": 0.78, "charge": -0.94, "hydrogen_bonds_accepted": 0, "angle_from_the_leaving_atom": 104}]}, {"point": "saddle 1", "what": "Between the two ends of its descents, Si2–F8 forms.", "unstable_mode_per_cm": "106i", "that_mode_mostly_changes": ["Si2–F8"], "free_energy_at_25_C_kJ_per_mol": {"ωB97M-V": 41.4, "PBE0-D3(BJ)": 46.9, "r²SCAN-D4": 36.8, "LC-ωPBE-D3(BJ)": 49.4, "ωB97M-V in C-PCM": 44.3}, "energy_without_thermal_terms_by_ωB97M-V_kJ_per_mol": -36.5, "centre": "Si2", "centre's_charge": 1.82, "centre's_neighbours": [{"atoms": "Si2–N5", "group": "N(Si)(Si), which leaves", "length_ang": 1.738, "bond_order": 0.71, "charge": -1.34, "hydrogen_bonds_accepted": 0}, {"atoms": "Si2–N1", "group": "NH₂", "length_ang": 1.731, "bond_order": 0.75, "charge": -1.01, "hydrogen_bonds_accepted": 1, "angle_from_the_leaving_atom": 119}, {"atoms": "Si2–O3", "group": "OH", "length_ang": 1.657, "bond_order": 0.74, "charge": -0.91, "hydrogen_bonds_accepted": 0, "angle_from_the_leaving_atom": 114}, {"atoms": "Si2–O4", "group": "OH", "length_ang": 1.681, "bond_order": 0.67, "charge": -0.92, "hydrogen_bonds_accepted": 0, "angle_from_the_leaving_atom": 103}, {"atoms": "Si2–F8", "group": "F", "length_ang": 2.349, "bond_order": 0.15, "charge": -0.66, "hydrogen_bonds_accepted": 2, "angle_from_the_leaving_atom": 81}]}, {"point": "intermediate 1", "what": "an adduct", "molecules": "Si₃H₁₀N₂O₂F⁻ + 3 H₂O", "free_energy_at_25_C_kJ_per_mol": {"ωB97M-V": 30.7, "PBE0-D3(BJ)": 34.7, "r²SCAN-D4": 25.5, "LC-ωPBE-D3(BJ)": 40.5, "ωB97M-V in C-PCM": 25.2}, "energy_without_thermal_terms_by_ωB97M-V_kJ_per_mol": -58.2, "centre": "Si2", "centre's_charge": 1.82, "centre's_neighbours": [{"atoms": "Si2–N5", "group": "N(Si)(Si), which leaves", "length_ang": 1.771, "bond_order": 0.67, "charge": -1.33, "hydrogen_bonds_accepted": 0}, {"atoms": "Si2–N1", "group": "NH₂", "length_ang": 1.756, "bond_order": 0.72, "charge": -1.0, "hydrogen_bonds_accepted": 1, "angle_from_the_leaving_atom": 121}, {"atoms": "Si2–O3", "group": "OH", "length_ang": 1.764, "bond_order": 0.54, "charge": -0.89, "hydrogen_bonds_accepted": 1, "angle_from_the_leaving_atom": 94}, {"atoms": "Si2–O4", "group": "OH", "length_ang": 1.704, "bond_order": 0.67, "charge": -0.88, "hydrogen_bonds_accepted": 1, "angle_from_the_leaving_atom": 117}, {"atoms": "Si2–F8", "group": "F", "length_ang": 1.771, "bond_order": 0.44, "charge": -0.65, "hydrogen_bonds_accepted": 0, "angle_from_the_leaving_atom": 90}]}, {"point": "saddle 2", "what": "Between the two ends of its descents, Si2–N5 breaks.", "unstable_mode_per_cm": "162i", "that_mode_mostly_changes": ["Si2–N5"], "free_energy_at_25_C_kJ_per_mol": {"ωB97M-V": 80.2, "PBE0-D3(BJ)": 78.4, "r²SCAN-D4": 66.8, "LC-ωPBE-D3(BJ)": 93.2, "ωB97M-V in C-PCM": 75.4}, "energy_without_thermal_terms_by_ωB97M-V_kJ_per_mol": -3.4, "centre": "Si2", "centre's_charge": 1.88, "centre's_neighbours": [{"atoms": "Si2–N5", "group": "N(Si)(Si), which leaves", "length_ang": 2.466, "bond_order": 0.21, "charge": -1.36, "hydrogen_bonds_accepted": 1}, {"atoms": "Si2–N1", "group": "NH₂", "length_ang": 1.726, "bond_order": 0.77, "charge": -1.01, "hydrogen_bonds_accepted": 1, "angle_from_the_leaving_atom": 85}, {"atoms": "Si2–O3", "group": "OH", "length_ang": 1.657, "bond_order": 0.74, "charge": -0.9, "hydrogen_bonds_accepted": 0, "angle_from_the_leaving_atom": 83}, {"atoms": "Si2–O4", "group": "OH", "length_ang": 1.639, "bond_order": 0.75, "charge": -0.93, "hydrogen_bonds_accepted": 0, "angle_from_the_leaving_atom": 85}, {"atoms": "Si2–F8", "group": "F", "length_ang": 1.669, "bond_order": 0.54, "charge": -0.64, "hydrogen_bonds_accepted": 0, "angle_from_the_leaving_atom": 175}]}, {"point": "the products' complex", "molecules": "SiH₅NO₃F⁻ + Si₂H₇N + 2 H₂O", "free_energy_at_25_C_kJ_per_mol": {"ωB97M-V": -9.2, "PBE0-D3(BJ)": -6.9, "r²SCAN-D4": -21.6, "LC-ωPBE-D3(BJ)": -2.6, "ωB97M-V in C-PCM": -8.5}, "energy_without_thermal_terms_by_ωB97M-V_kJ_per_mol": -79.7, "centre": "Si2", "centre's_charge": 1.86, "centre's_neighbours": [{"atoms": "Si2–N5", "group": "NH(Si)(Si), which leaves", "length_ang": 3.692, "bond_order": 0, "charge": -1.21, "hydrogen_bonds_accepted": 0}, {"atoms": "Si2–N1", "group": "NH₃", "length_ang": 2.019, "bond_order": 0.37, "charge": -0.76, "hydrogen_bonds_accepted": 0}, {"atoms": "Si2–O3", "group": "OH", "length_ang": 1.689, "bond_order": 0.68, "charge": -0.94, "hydrogen_bonds_accepted": 0}, {"atoms": "Si2–O4", "group": "OH", "length_ang": 1.688, "bond_order": 0.67, "charge": -0.93, "hydrogen_bonds_accepted": 0}, {"atoms": "Si2–F8", "group": "F", "length_ang": 1.739, "bond_order": 0.48, "charge": -0.66, "hydrogen_bonds_accepted": 0}, {"atoms": "Si2–O9", "group": "O", "length_ang": 1.608, "bond_order": 0.87, "charge": -1.06, "hydrogen_bonds_accepted": 3}], "imaginary_modes_counted_as_real_per_cm": ["18i"]}], "barrier": {"at_25_C_kJ_per_mol": {"ωB97M-V": 80.2, "PBE0-D3(BJ)": 78.4, "r²SCAN-D4": 66.8, "LC-ωPBE-D3(BJ)": 93.2, "ωB97M-V in C-PCM": 75.4}, "range_over_the_methods_kJ_per_mol": 26.4, "that_range_as_percent_of_ωB97M-V's_barrier": 33, "by_ωB97M-V_it_runs": "from the separate reactants to saddle 2", "its_parts_by_ωB97M-V_kJ_per_mol": {"energy_in_a_vacuum": -94.6, "the_continuum": 91.2, "zero_point_energy": 17.3, "thermal_enthalpy": -7.6, "minus_T_times_entropy": 73.9}, "the_same_rise_by_the_structures'_B3LYP-D4_kJ_per_mol": 96.5}, "rates": [{"celsius": 25, "barrier_by_ωB97M-V_kJ_per_mol": 80.2, "log10_of_the_rate_per_second_with_1_mol_per_L_of_etchant": {"ωB97M-V": -1.3, "PBE0-D3(BJ)": -0.9, "r²SCAN-D4": 1.1, "LC-ωPBE-D3(BJ)": -3.5, "ωB97M-V in C-PCM": -0.4}, "log10_of_the_dilute_rate_constant_from_the_separate_reactants_by_ωB97M-V_L_per_mol_s": -1.3}, {"celsius": 80, "barrier_by_ωB97M-V_kJ_per_mol": 93.2, "log10_of_the_rate_per_second_with_1_mol_per_L_of_etchant": {"ωB97M-V": -0.9, "PBE0-D3(BJ)": -0.7, "r²SCAN-D4": 1.1, "LC-ωPBE-D3(BJ)": -2.8, "ωB97M-V in C-PCM": -0.2}}], "net_reaction": {"about": "That bond's reaction with the neutral reagent, between separate molecules in the continuum with no explicit water, each at 1 mol/L but for water, which is pure. Against eight measured equilibria, ωB97M-V's net reactions are 28 kJ/mol (109%) too favourable for the four in which HF replaces a borate's OH, and 6 (47%) off on average for the rest. Against the NBS tables (Wagman et al., J. Phys. Chem. Ref. Data 11, Suppl. 2, 1982), ωB97M-V in SMD hydrates a lone HF 14 kJ/mol (43%) too weakly, and a water 4 kJ/mol (16%) too strongly, which by itself makes the side with HF too high.", "smiles": "F + N[Si](O)(O)N([SiH3])[SiH3] >> N[Si](O)(O)F + [SiH3]N[SiH3]", "free_energy_at_25_C_kJ_per_mol": {"ωB97M-V": -78.3, "PBE0-D3(BJ)": -74.3, "r²SCAN-D4": -83.7, "LC-ωPBE-D3(BJ)": -72.1, "CCSD(T)": -78.2, "ωB97M-V in C-PCM": -78.0}, "energy_without_thermal_terms_by_ωB97M-V_kJ_per_mol": -65.5}, "other_saddles_or_held_points": {"about": "These are the structures' own B3LYP-D4 energies, with no thermal terms, above the reactants' complex. None is on the paths above.", "list": [{"between": ["an adduct", "an adduct"], "is_a_saddle": true, "energy_kJ_per_mol": 62.0, "changing_bonds_ang": ["Si–F 2.33"]}, {"between": ["the reactants' complex", "an adduct"], "is_a_saddle": true, "energy_kJ_per_mol": 68.3, "changing_bonds_ang": ["Si–O 2.08", "O–H 1.17", "O–H 1.26", "O–H 1.65"]}, {"between": ["the products' complex", "an adduct"], "is_a_saddle": true, "energy_kJ_per_mol": 93.1, "changing_bonds_ang": ["Si–N 2.04", "N–H 1.23", "O–H 1.30"]}, {"between": ["an adduct", "an adduct"], "is_a_saddle": true, "energy_kJ_per_mol": 96.1, "changing_bonds_ang": ["N–H 1.21", "O–H 1.33"]}, {"between": ["the products' complex", "an adduct"], "is_a_saddle": true, "energy_kJ_per_mol": 97.0, "changing_bonds_ang": ["Si–N 2.33"]}]}, "starts_in_the_search": 8691, "series": ["Si–N(SiH₃)₂, with NH₂ or OH on the centre, in which what changes is the number of OH groups on the centre", "Si(NH₂)(OH)₂–N(SiH₃)₂ with each etchant"], "structures_ang": {"the separate cluster": ["N -1.350 0.827 1.599", "Si -0.063 -0.157 1.097", "O -0.504 -1.651 1.643", "O 1.455 0.200 1.646", "N 0.132 -0.035 -0.611", "Si -1.292 -0.124 -1.620", "Si 1.706 0.233 -1.321", "H -1.839 0.652 2.474", "H -1.383 1.812 1.344", "H 0.151 -2.362 1.593", "H 1.636 0.141 2.595", "H -2.321 -0.958 -0.956", "H -0.936 -0.737 -2.922", "H -1.872 1.218 -1.885", "H 1.525 0.271 -2.794", "H 2.655 -0.857 -0.986", "H 2.299 1.524 -0.896"], "the reactants' complex": ["N -0.727 -0.875 -1.493", "Si 0.295 -0.456 -0.161", "O -0.610 -0.646 1.194", "O 0.871 1.052 -0.395", "N 1.716 -1.427 0.029", "Si 3.297 -0.695 0.010", "Si 1.589 -3.145 0.276", "F -0.742 2.971 -0.725", "O -1.642 3.216 1.690", "O -2.910 0.788 1.223", "O -2.630 1.286 -1.522", "H -0.300 -0.856 -2.420", "H -1.271 -1.733 -1.402", "H -1.483 -0.169 1.231", "H 0.234 1.825 -0.541", "H 3.470 0.313 1.084", "H 4.273 -1.793 0.242", "H 3.614 -0.060 -1.292", "H 2.044 -3.540 1.634", "H 0.171 -3.545 0.112", "H 2.416 -3.888 -0.709", "H -0.885 3.145 2.291", "H -2.523 1.643 1.531", "H -2.986 0.924 0.249", "H -1.251 3.168 0.769", "H -1.986 2.004 -1.292", "H -2.045 0.494 -1.610"], "saddle 1": ["N -0.058 1.642 0.238", "Si -0.928 0.240 -0.283", "O -1.875 -0.521 0.844", "O -2.101 1.037 -1.186", "N -0.190 -0.832 -1.434", "Si 0.490 -2.371 -0.989", "Si -0.141 -0.325 -3.096", "F 0.661 -0.786 1.110", "O -0.937 2.461 2.763", "O 3.047 0.170 0.657", "O 0.425 0.107 3.605", "H -0.161 2.452 -0.375", "H 0.928 1.512 0.456", "H -1.343 -1.028 1.476", "H -2.843 0.498 -1.494", "H -0.276 -3.060 0.073", "H 0.367 -3.230 -2.206", "H 1.938 -2.358 -0.671", "H 0.175 1.121 -3.200", "H 0.932 -1.083 -3.791", "H -1.413 -0.574 -3.825", "H -1.898 2.344 2.799", "H -0.682 2.195 1.833", "H 2.154 -0.238 0.814", "H 3.257 -0.052 -0.261", "H 0.540 -0.259 2.695", "H -0.070 0.939 3.450"], "intermediate 1": ["N 0.847 -0.193 -1.300", "Si -0.325 0.381 -0.126", "O 0.061 -0.983 0.923", "O 0.093 1.464 1.122", "N -2.037 -0.046 -0.271", "Si -2.519 -1.653 0.166", "Si -3.155 1.110 -0.919", "F -0.598 1.792 -1.163", "O 2.745 1.480 1.968", "O 2.566 -2.102 0.993", "O 3.443 0.246 -0.449", "H 0.723 0.148 -2.251", "H 2.515 0.178 -0.832", "H -0.180 -0.838 1.848", "H -0.052 2.388 0.870", "H -2.523 -1.920 1.629", "H -3.922 -1.847 -0.294", "H -1.713 -2.707 -0.502", "H -3.040 1.329 -2.385", "H -4.533 0.598 -0.684", "H -3.081 2.428 -0.240", "H 0.990 -1.202 -1.323", "H 1.784 1.475 1.753", "H 3.094 -1.435 0.515", "H 1.654 -1.718 0.978", "H 4.017 0.523 -1.179", "H 3.145 1.106 1.154"], "saddle 2": ["N -0.662 1.425 1.028", "Si -1.627 0.530 -0.089", "O -2.101 1.076 -1.580", "O -1.686 -1.098 0.082", "N 0.503 0.127 -1.265", "Si 0.430 -1.348 -2.112", "Si 1.345 1.494 -1.819", "F -3.080 0.933 0.627", "O 0.002 -2.142 1.937", "O -0.698 0.050 3.509", "O 2.062 -0.657 0.908", "H 0.318 1.593 0.815", "H -1.088 2.285 1.375", "H -1.421 0.961 -2.259", "H -1.052 -1.526 0.716", "H 0.566 -2.538 -1.226", "H 1.529 -1.477 -3.124", "H -0.833 -1.551 -2.886", "H 0.566 2.361 -2.762", "H 2.620 1.177 -2.534", "H 1.716 2.389 -0.682", "H 0.833 -1.732 1.596", "H -0.282 -1.511 2.637", "H -0.696 0.557 2.652", "H -1.617 0.084 3.814", "H 1.517 -0.362 0.115", "H 2.836 -1.099 0.530"], "the products' complex": ["N 1.629 -0.781 -1.106", "Si 0.870 -1.638 0.557", "O 1.357 -3.085 -0.166", "O 2.042 -0.723 1.356", "N -0.379 1.768 -0.127", "Si -0.948 2.402 -1.620", "Si 0.369 2.568 1.199", "F 0.456 -2.463 2.030", "O -0.583 -1.020 0.249", "O -2.484 -0.798 1.999", "O -1.632 -1.214 -2.133", "H 1.535 0.237 -1.059", "H -0.491 0.736 0.003", "H 2.619 -0.987 -1.259", "H 2.033 -0.865 2.313", "H -2.398 2.142 -1.831", "H -0.233 1.824 -2.791", "H -0.726 3.871 -1.620", "H -0.006 1.897 2.470", "H -0.079 3.985 1.242", "H 1.857 2.588 1.133", "H -1.223 -1.165 -1.208", "H 1.185 -3.855 0.393", "H -2.225 -1.298 2.785", "H -1.713 -0.919 1.347", "H 1.122 -1.084 -1.941", "H -1.954 -2.122 -2.214"]}, "run_times": ["search by a learned potential (OrbMol-v2) plus a model of solvation (27 atoms): 802 s on 32 vCPUs (AMD EPYC).", "convergence of saddles, with the descents to their ends, by B3LYP-D4 in C-PCM water, in PySCF, 7 runs (27 atoms): 588 to 1,121 s each on 8 vCPUs (AMD EPYC, Intel Xeon).", "relaxation of the lowest candidates by B3LYP-D4 in C-PCM water, in PySCF, 4 runs (17 to 27 atoms): 175 to 498 s each on 8 vCPUs (AMD EPYC, Intel Xeon).", "vibrations by B3LYP-D4 in C-PCM water, in PySCF, 6 runs (17 to 27 atoms): 204 to 1,201 s each on 16 vCPUs (AMD EPYC, Intel Xeon).", "search by a learned potential (OrbMol-v2) plus a model of solvation, 2 runs (10 to 17 atoms): 170 to 276 s each on 16 vCPUs (AMD EPYC, Intel Xeon).", "relaxation of the lowest candidates by B3LYP-D4 in C-PCM water, in PySCF, 4 runs (2 to 10 atoms): 12 to 149 s each on 4 vCPUs (AMD EPYC, Intel Xeon).", "vibrations by B3LYP-D4 in C-PCM water, in PySCF, 4 runs (2 to 10 atoms): 7 to 91 s each on 4 vCPUs (AMD EPYC, Intel Xeon).", "search by a learned potential (OrbMol-v2) plus a model of solvation, 3 runs (2 to 10 atoms): 11 to 216 s each on 4 vCPUs (AMD EPYC).", "def2-TZVPD single points in PySCF, in four functionals in SMD water, and in ωB97M-V also in C-PCM and a vacuum, 10 runs (2 to 27 atoms): 11 to 1,397 s each on 4 vCPUs (AMD EPYC, Intel Xeon)."]}